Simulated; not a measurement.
{"what": "The least recoil energy that knocks TiCl₂ off a surface, as in sputtering and in the ion step of plasma atomic layer etching", "surface": "bare TiN(100), then modified (N replaced by 3 Cl: 2 in the cell, or 2.8 per nm²)", "kick": "It's given to the group TiCl₂, led by its Ti, with ligands that it shared with its neighbours, along the outward normal. All its atoms get the same velocity, whereas a real collision usually hits one. Of a recoil of the Ti alone, only 40% would be the motion of the group as a whole, so its threshold could be quite different.", "series": "Other records change the material, its ending, the modifier, its coverage, the kicked atoms or the angle.", "method": "Born–Oppenheimer molecular dynamics in plane-wave PAW DFT, with r²SCAN in VASP, a cutoff of 400 eV and no dipole correction. It has a shifted 2×2 mesh, Gaussian smearing of 0.2 eV, whose free energy it follows, and the PAW files Cl, N and Ti_pv.", "search": "The kicked atoms are given one common velocity, and the rest start still, at 0 K. Velocity Verlet moves them on VASP's forces, with no thermostat and a time step that keeps each move under about 0.1 Å. As bonds stretch, the electrons are solved again from spin-polarised starts, and a lower state is taken. A trial near the threshold then goes back to about where that state became the lower. The energy that it still gains is added to the outward motion of the kicked atoms and their ligands. A trial ends once the leading atom has turned back, or has come clear, with whatever it carries, by 2.5 Å more than the covalent radii's sum and at least 4 Å, or by 0.8 Å less once it's over the whole slab and pulled by under 0.2 eV/Å. One that does neither in 1.6 ps or 700 steps, or that nears the slab's next image, counts as not leaving. One that is clear counts as leaving if it has energy to spare. That is its kinetic energy along the normal, less the binding that remains and the numerical drift of the total energy, of which a hot molecule, or one with atoms that weren't kicked, is charged only its rise's share. The binding comes from the slab and the fragment calculated apart, each neutral and as it stands. Kicks are tried until one that takes it off and one that doesn't lie within 6%. That assumes that a stronger kick never does less, which can fail where the atom runs into others or can take them with it. Where that seemed likely, a weaker kick was tried too.", "limits": "This is one site and one direction, and counts only the first flight. What leaves is taken to be neutral, and the electrons stay in their lowest state that was found. Their total spin is free to change, which a real flight may be too quick for, and would then cost more. There are no vibrations, which would spread the threshold, and no spin–orbit coupling, which would lower it for a heavy open-shell atom. It isn't the ion energy at which sputtering begins, since an ion passes on only part of its energy, and that has to be turned outwards.", "check_against_measurements": "Three thresholds in r²SCAN were checked against electron-beam damage. A threshold's largest part is the energy to free an atom, which was checked by 24 elements' cohesive energies, without zero-point or spin–orbit terms. In r²SCAN those are a mean of 0.36 eV (6%) off, and the differences between elements 0.51 eV (25%), of which 94% have the right sign. The three thresholds meet the marks that were set beforehand, and those differences miss theirs, of 20%. Neither check has a surface of this sort, so it's unchecked.", "slab": "Ti₃₂Cl₆N₃₀, over 71 Å². The slab was cut from the bulk crystal, with 4 atomic layers. The lowest 2 are held at the bulk's places. The modified layer is the lowest, in r²SCAN+rVV10 in our DFT code, of those that learned potentials proposed after 7,235 trial structures. A plasma leaves a layer that is less ordered, and often thicker. Its lattice is r²SCAN+rVV10's, from our DFT code. Its free atoms were relaxed in r²SCAN in VASP, to a largest force of 0.03 eV/Å.", "threshold_in_r²SCAN": {"eV": 10.9, "between_eV": [10.78, 11.29], "found": "where the spare energy vanishes, by interpolation", "the_Ti_leaves_just_above_it_as": "TiCl₂", "ratio_to_the_frozen_removal_energy": 1.2, "note": "After a kick of 10.78 eV, TiCl₂ comes clear, but too slowly along the normal to get away. It then still has 1.3 eV of sideways motion, and wasn't followed further, so it might bounce off, and a kick under this threshold remove it in the end."}, "the_kicked_atoms": {"about": "In r²SCAN, before the kick. Bonds are judged by distance, up to 1.25 times the covalent radii's sum, but none is counted between a compound's cations, and only one for an H on a non-metal. Bader's charges scatter by about 0.1 e between like atoms.", "kicked_mass_Da": 118.8, "depth_of_the_Ti_under_the_highest_atom_Å": 2.69, "bonds_to_the_rest_Å": {"Ti–N": [1.91, 2.02, 2.04], "Cl–Ti": [2.44, 2.47, 2.61, 2.71, 2.77]}, "bonds_within_the_group_Å": {"Ti–Cl": [2.35, 2.93]}, "in_the_way": "Going straight, a kicked Ti would pass 2.73 Å from Cl 67. They're 3.77 Å apart at rest, and their covalent radii sum to 2.62.", "Bader_charges_e": {"the_kicked_Ti": 1.62, "the_whole_group": 0.18, "mean_of_the_atoms_that_hold_it": {"N": -1.7, "Ti": 1.72}}}, "frozen_removal_energy": {"about": "The energy to take the kicked atoms far away with every atom frozen, theirs and the slab's, as single points on the r²SCAN structure. The slab and the free atoms are each neutral, and each the lowest that a few starting spins led to. The other methods start from r²SCAN's electronic states, and only rVV10 has long-range dispersion. Nothing relaxes, so it's more than a desorption energy.", "eV": {"r²SCAN": 9.08, "r²SCAN+rVV10": 9.8, "PBEsol": 10.18, "RPBE": 7.4}, "the_methods": "agree that it costs energy", "spread_eV": 2.78, "spread_%_of_r²SCAN's": 30.5, "moments_in_r²SCAN_μB": {"free TiCl₂": 2, "the slab that is left": 0.31}}, "trials_in_r²SCAN": [{"kick_eV": 10.78, "outcome": "TiCl₂ comes clear, but would fall back", "after_fs": 475, "steps_calculated": 174, "highest_rise_of_the_group's_centre_Å": 6.23, "kinetic_energy_along_the_normal_eV": 0.06, "binding_that_remains_eV": 0.17, "spare_eV": -0.13, "gained_by_changes_of_spin_state_eV": 0.02, "drift_of_the_total_energy_%_of_the_kick": 0.4}, {"kick_eV": 11.29, "outcome": "TiCl₂ leaves", "after_fs": 376, "steps_calculated": 141, "highest_rise_of_the_group's_centre_Å": 6.51, "kinetic_energy_along_the_normal_eV": 0.45, "binding_that_remains_eV": 0.15, "spare_eV": 0.31, "gained_by_changes_of_spin_state_eV": 0.02, "drift_of_the_total_energy_%_of_the_kick": -0.1}, {"kick_eV": 11.91, "outcome": "TiCl₂ leaves", "after_fs": 305, "steps_calculated": 119, "highest_rise_of_the_group's_centre_Å": 6.47, "kinetic_energy_along_the_normal_eV": 1.15, "binding_that_remains_eV": 0.15, "spare_eV": 1.01, "gained_by_changes_of_spin_state_eV": 0.03, "drift_of_the_total_energy_%_of_the_kick": -0.2}, {"kick_eV": 13.02, "outcome": "TiCl₂ leaves", "after_fs": 258, "steps_calculated": 108, "highest_rise_of_the_group's_centre_Å": 6.54, "kinetic_energy_along_the_normal_eV": 2.14, "binding_that_remains_eV": 0.28, "spare_eV": 1.85, "gained_by_changes_of_spin_state_eV": 0.03, "drift_of_the_total_energy_%_of_the_kick": 0.2}], "the_slowest_flight_that_left": {"about": "In r²SCAN, after the kick of 11.29 eV. The rise, the kinetic energy and the pull are along the normal, for the centre of mass of the kicked atoms with any ligands that hung on them, less any that have broken away. Their moment is that within the PAW spheres, which hold only part of it.", "columns": ["fs", "rise_Å", "kinetic_energy_eV", "the_cell's_potential_energy_eV", "pull_back_eV_per_Å", "moment_μB"], "rows": [[13.69, 0.57, 9.38, 1.85, 5.12, 0.0], [27.9, 1.08, 6.95, 3.96, 4.41, 1.1], [43.75, 1.57, 4.99, 5.05, 3.47, 1.3], [60.03, 2.0, 3.72, 5.77, 2.38, 1.39], [84.21, 2.55, 2.8, 6.27, 1.03, 1.28], [108.21, 3.05, 2.46, 6.52, 0.57, 1.21], [133.52, 3.54, 2.19, 6.68, 0.61, 1.4], [161.01, 4.04, 1.82, 6.53, 0.87, 1.43], [191.89, 4.53, 1.39, 6.7, 0.75, 1.39], [227.66, 5.03, 1.03, 7.04, 0.69, 1.42], [269.77, 5.53, 0.7, 6.9, 0.65, 1.58], [320.02, 6.02, 0.51, 6.91, 0.2, 1.48], [376.16, 6.51, 0.45, 7.0, 0.04, 1.49]], "hardest_pull_eV_per_Å": 5.12, "at_a_rise_of_Å": 0.57, "as_TiCl₂_comes_clear": {"angle_from_the_normal_deg": 62, "kinetic_energy_of_its_sideways_motion_eV": 1.62, "kinetic_energy_of_its_rotation_and_vibration_eV": 1.04, "kinetic_energy_of_the_slab_eV": 1.15, "largest_move_of_an_atom_of_the_slab_Å": 0.83}}, "tests_of_the_method": {"The frozen removal energy in r²SCAN on a shifted 4×4 mesh": {"eV": 9.2, "difference_eV": 0.11, "difference_%": 1.2}}, "structure": {"about": "In Å, with atoms counted from 0.", "cell": [[8.449, 0.0, 0.0], [0.0, 8.449, 0.0], [0.0, 0.0, 22.9]], "symbols": ["Ti", "Ti", "Ti", "Ti", "Ti", "Ti", "Ti", "Ti", "N", "N", "N", "N", "N", "N", "N", "N", "Ti", "Ti", "Ti", "Ti", "Ti", "Ti", "Ti", "Ti", "N", "N", "N", "N", "N", "N", "N", "N", "Ti", "Ti", "Ti", "Ti", "N", "N", "N", "Ti", "Ti", "Ti", "Ti", "N", "N", "Ti", "Ti", "Ti", "Ti", "N", "N", "N", "Ti", "Ti", "Ti", "Ti", "N", "N", "N", "N", "N", "N", "Cl", "Cl", "Cl", "Cl", "Cl", "Cl"], "positions": [[2.112, 4.224, 2.0], [4.224, 6.336, 2.0], [2.112, 0.0, 2.0], [4.224, 2.112, 2.0], [6.336, 4.224, 2.0], [0.0, 6.336, 2.0], [6.336, 0.0, 2.0], [0.0, 2.112, 2.0], [4.224, 4.224, 2.0], [6.336, 6.336, 2.0], [4.224, 0.0, 2.0], [6.336, 2.112, 2.0], [0.0, 4.224, 2.0], [2.112, 6.336, 2.0], [0.0, 0.0, 2.0], [2.112, 2.112, 2.0], [4.224, 4.224, 4.112], [6.336, 6.336, 4.112], [4.224, 0.0, 4.112], [6.336, 2.112, 4.112], [0.0, 4.224, 4.112], [2.112, 6.336, 4.112], [0.0, 0.0, 4.112], [2.112, 2.112, 4.112], [6.336, 4.224, 4.112], [0.0, 6.336, 4.112], [6.336, 0.0, 4.112], [0.0, 2.112, 4.112], [2.112, 4.224, 4.112], [4.224, 6.336, 4.112], [2.112, 0.0, 4.112], [4.224, 2.112, 4.112], [6.408, 4.238, 6.154], [-0.006, 6.291, 6.302], [2.04, 4.237, 6.322], [4.233, 6.3, 6.488], [2.115, 6.333, 6.288], [4.241, 4.239, 6.323], [6.335, 6.326, 6.311], [0.067, 8.499, 8.275], [2.013, 6.33, 8.422], [4.091, 4.209, 8.468], [6.431, 6.574, 8.45], [4.234, 6.318, 8.534], [-0.003, 4.216, 6.206], [6.331, -0.003, 6.28], [0.0, 2.151, 6.14], [2.119, -0.016, 6.239], [4.227, 2.162, 6.247], [2.104, 2.116, 6.272], [4.223, -0.009, 6.274], [6.344, 2.134, 6.267], [4.152, -2.065, 10.51], [2.176, 2.119, 8.324], [4.166, 0.013, 8.409], [6.227, 1.955, 8.296], [2.087, 0.014, 8.323], [4.213, 2.108, 8.335], [0.009, 0.008, 6.234], [-0.008, -1.906, 8.301], [2.186, 4.182, 8.337], [-2.102, 8.497, 8.409], [6.772, 4.164, 8.895], [6.477, -1.916, 10.987], [4.173, -4.404, 10.955], [0.174, 1.801, 9.97], [1.811, -2.123, 10.893], [4.073, 0.28, 10.897]], "held_atoms": [0, 1, 2, 3, 4, 5, 6, 7, 8, 9, 10, 11, 12, 13, 14, 15, 16, 17, 18, 19, 20, 21, 22, 23, 24, 25, 26, 27, 28, 29, 30, 31], "kicked_atoms": [55, 62, 65], "direction_of_the_kick": [0, 0, 1], "moves_of_over_0.2_Å_by_the_end_of_the_trial_at_11.29_eV": {"Ti 40": [0.12, -0.24, 0.05], "Ti 41": [0.24, -0.23, -0.03], "Ti 42": [0.22, -0.23, -0.04], "N 43": [0.22, -0.21, 0.0], "Ti 52": [0.28, -0.33, -0.07], "Ti 54": [0.17, -0.08, -0.09], "Ti 55": [1.08, -4.94, 6.84], "N 57": [-0.02, -0.18, -0.1], "N 59": [0.17, -0.11, 0.04], "N 60": [0.13, -0.16, 0.03], "N 61": [0.19, -0.23, -0.09], "Cl 62": [1.09, -4.93, 5.84], "Cl 63": [0.33, -0.47, -0.1], "Cl 64": [0.61, -0.46, -0.09], "Cl 65": [-2.75, -5.12, 6.73], "Cl 66": [0.56, -0.55, 0.27], "Cl 67": [0.21, -0.3, -0.03]}}, "run_times": ["r²SCAN relaxation in VASP (68 atoms): 1,006 s on 32 vCPUs (Intel Xeon).", "single point in VASP (r²SCAN), 8 runs (65 to 68 atoms): 207 to 1,493 s each on 32 vCPUs (AMD EPYC, Intel Xeon).", "single points of a free atom or molecule in VASP, in several spin states (r²SCAN), 5 runs (3 atoms): 161 to 469 s each on 16 vCPUs (AMD EPYC, Intel Xeon).", "a leg of a r²SCAN trajectory in VASP, 15 runs (68 atoms): 3,147 to 9,129 s each on 32 vCPUs (AMD EPYC, Intel Xeon).", "single points in VASP (r²SCAN, r²SCAN+rVV10, PBEsol, RPBE), 2 runs (65 to 68 atoms): 373 to 395 s each on 32 vCPUs (AMD EPYC).", "single points of a free atom or molecule in VASP, in several spin states (r²SCAN, r²SCAN+rVV10, PBEsol, RPBE) (3 atoms): 795 s on 16 vCPUs (AMD EPYC).", "r²SCAN single point in VASP, with Bader's charges by critic2 (68 atoms): 271 s on 32 vCPUs (AMD EPYC)."]}